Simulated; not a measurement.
{"formula": "Na3AsSO3·7H2O", "space_group": "P2_1", "property": "band gap under pressure", "method": {"name": "r²SCAN, from cells of slightly less and more volume with the shape and atoms relaxed, at 0 K", "program": "dft", "known_error": "In our tests of r²SCAN on nine mostly stiff crystals without moments, the gap's dE/d ln V was on average 1.0 eV from the measured one and its dE/dP 7 meV per GPa, though a soft crystal's error per GPa can be many times that."}, "notes": ["The remaining notes are on the crystal's structure and ground state.", "The gap in r²SCAN is typically 20 to 30% too narrow, by our tests."], "caution": "Some of these results are doubtful; see the notes after them.", "values": {"gap_slope_with_pressure_meV_per_GPa": null, "gap_slope_with_log_volume_eV": null, "least_direct_gap_slope_with_log_volume_eV": null, "hydrostatic_bulk_modulus_GPa": null}, "structure": {"cell": {"a": 6.643, "b": 12.646, "c": 6.913, "beta": 91.45}, "sites": [["Na", "2a", 0.2321, 0, 0.2083], ["Na", "2a", 0.2119, 0.9032, 0.6644], ["Na", "2a", 0.2155, 0.2621, 0.3341], ["H", "2a", 0.0008, 0.3095, 0.6838], ["H", "2a", 0.1216, 0.4144, 0.6528], ["H", "2a", 0.1858, 0.6874, 0.5986], ["H", "2a", 0.1747, 0.1177, 0.6173], ["H", "2a", 0.1909, 0.7022, 0.8253], ["H", "2a", 0.1949, 0.1744, 0.9519], ["H", "2a", 0.3463, 0.5438, 0.5939], ["H", "2a", 0.3164, 0.5141, 0.8168], ["H", "2a", 0.3651, 0.8163, 0.0051], ["H", "2a", 0.4041, 0.098, 0.5693], ["H", "2a", 0.4356, 0.7569, 0.4443], ["H", "2a", 0.4263, 0.1676, 0.0139], ["H", "2a", 0.5365, 0.8688, 0.4019], ["H", "2a", 0.4784, 0.4046, 0.0465], ["As", "2a", 0.1986, 0.6209, 0.2028], ["O", "2a", -0.0071, 0.3807, 0.6227], ["O", "2a", 0.0221, 0.1848, 0.7595], ["O", "2a", 0.1149, 0.7207, 0.7049], ["O", "2a", 0.2655, 0.0802, 0.5275], ["O", "2a", 0.2884, 0.1637, 0.0633], ["O", "2a", 0.3265, 0.6855, 0.0299], ["O", "2a", 0.3382, 0.6307, 0.4131], ["O", "2a", 0.3787, 0.8922, -0.0275], ["O", "2a", 0.3704, 0.4894, 0.6954], ["O", "2a", 0.4928, 0.8215, 0.5038], ["S", "2a", 0.1437, 0.4616, 0.11]], "relaxed_in": "r²SCAN", "starting_structure": "a calculated one from the Materials Project"}, "ground_state": {"method": "r²SCAN", "program": "dft", "energy_above_hull_meV_per_atom": 0, "band_gap_eV": 4.2, "magnetic_order": "none"}, "notes_on_the_results": {"notes": ["Under pressure the structure rearranges, with atoms moving by up to 0.50 Å, so the numbers that follow may be far off, and don't count as results. With 2% less and more volume (steps of 0.02 in ln V), and the shape and atoms relaxed, the pressure changes by +0.12 and −0.61 GPa, which is a bulk modulus of 18.4 GPa. Each 1% of volume changes a by 0.06%, b by 0.80% and c by 0.13%, and the angles too. The r²SCAN gap changes by −57 meV when squeezed and by −68 meV when stretched. Those make no single slope. The squeezed side alone gives a dE/d ln V of 2.85 eV and the stretched side −3.40, and neither counts as a result. The least direct gap changes by −56 meV when squeezed and by −68 meV when stretched. Those make no single slope. The squeezed side alone gives a dE/d ln V of 2.79 eV and the stretched side −3.40, and neither counts as a result.", "Its elastic constants didn't settle whether the structure is mechanically stable, and these results are for it with its symmetry kept."]}, "run_times": {"this_property": ["r²SCAN relaxation in a fixed cell, 9 runs (58 atoms, 64 k-points): from 46 s (4 steps) to 2.5 min (9 steps) on 16 vCPUs, summing to 11 min.", "r²SCAN single point with band energies, 3 runs (58 atoms, 16 k-points, bands at 39 k-points): 18 to 32 s each on 16 vCPUs, summing to 68 s.", "Together these used 3.1 vCPU-hours."]}}